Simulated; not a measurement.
{"formula": "Hf2ZrP2", "space_group": "P4/mbm", "property": "relaxed structure and formation energy", "method": {"name": "r²SCAN", "program": "dft", "known_error": "On compounds other than oxides and halides in our tests, it missed measured formation enthalpies by 0.06 eV per atom and volumes by 1.6% on average. Its competing phases and elements may have used any of our builds. Put on one zero, their energies agreed within 0.13 meV per atom in nine of ten, but about one magnetic run in fifty ended in another state."}, "notes": ["A learned potential took the relaxation's first steps, and DFT finished it. No distortion of lower symmetry was looked for, except any that an order of spins or orbitals brings, so the crystal may be unstable against one.", "The values with spin–orbit coupling rest on a further run, with no atom moved. All the others leave it out.", "The hull is built from a list of measured and predicted phases of these elements, in the same method. Most of those were relaxed by a learned potential and then loosely by DFT, which in a few left the potential's cell as it was.", "In our tests the cohesive energies of 22 transition metals missed by 0.4 eV per atom on average, and a compound carries its elements' errors in proportion.", "The states at the Fermi level are averaged over about 0.1 eV.", "The formation energy is relative to hcp Hf, ω-Zr (lower in r²SCAN than its usual form) and black P (measured enthalpies usually start from red P or else from white P, which lies higher).", "Our list of phases has no other structure of this formula, so none was compared."], "structure": {"cell": {"a": 6.992, "c": 3.563}, "sites": [["Hf", "4g", 0.1593, 0.6593, 0], ["Zr", "2b", 0, 0, 0.5], ["P", "4h", 0.3603, 0.8603, 0.5]], "relaxed_in": "r²SCAN", "before_relaxation": {"source": "a calculated one from the Alexandria database", "space_group": "P4/mbm", "cell": {"a": 7.01, "c": 3.565}, "sites": [["Hf", "4g", 0.1597, 0.6597, 0], ["Zr", "2b", 0, 0, 0.5], ["P", "4h", 0.3611, 0.8611, 0.5]]}}, "values": {"formation_energy_eV_per_atom": -1.22, "energy_above_hull_meV_per_atom": 87, "cohesive_energy_eV_per_atom": 6.26, "band_gap_eV": 0.0, "states_at_fermi_level_per_eV_per_atom": 0.34, "unenhanced_sommerfeld_coefficient_mJ_per_K2_per_mol_of_atoms": 0.81, "density_g_per_cm3": 9.73, "volume_Å3_per_atom": 17.42, "magnetic_order": "none", "formation_energy_with_spin_orbit_eV_per_atom": -1.22, "band_gap_with_spin_orbit_eV": 0.0, "states_at_fermi_level_with_spin_orbit_per_eV_per_atom": 0.35, "dimensions_of_bonding": 3, "is_polar": false, "nearest_neighbours_Å": {"Hf–P": 2.67, "Zr–P": 2.7}, "neighbours": {"Hf": "6 P (2 at 2.67 and 4 at 2.75 Å), 7 Hf (1 at 3.15, 2 at 3.56 and 4 at 3.72 Å) and 4 Zr at 3.18 Å [distorted HfP₆ trigonal prism]", "Zr": "4 P at 2.70 Å, 8 Hf at 3.18 Å and 2 Zr at 3.56 Å", "P": "6 Hf (2 at 2.67 and 4 at 2.75 Å), 2 Zr at 2.70 Å and 1 P at 2.76 Å"}, "lowest_mixture_of_other_formulas": [{"formula": "Hf3P2", "space_group": "Pnma", "share_of_atoms": 0.5, "formation_energy_eV_per_atom": -1.26, "structure_is_from": "the Materials Project"}, {"formula": "HfZr2P2", "space_group": "Pnma", "share_of_atoms": 0.5, "formation_energy_eV_per_atom": -1.354, "structure_is_from": "our own calculations"}], "energy_above_that_mixture_meV_per_atom": 87}, "notes_on_the_results": {"notes": ["Through its 6 P, Hf shares faces with 3 Hf, edges with 6 Hf and 4 Zr, and corners with 8 Hf (Hf–P–Hf 144°) and 4 Zr. Through its 4 P, Zr shares edges with 8 Hf, and corners with 8 Hf and 4 Zr (Zr–P–Zr 132°).", "No lower state came from starting with parallel or opposed spins."]}, "run_times": {"relaxation_and_ground_state": ["The learned potential PET-MAD, first guess at the structure, which DFT may not use (10 atoms): 12 s on 4 vCPUs (AMD EPYC).", "r²SCAN single point, 10 runs: from 10 s (10 atoms, 180 k-points, light settings) to 51 s (20 atoms, 96 k-points, spin-polarised, light settings) on 4 vCPUs (Intel Xeon), summing to 4.0 min.", "r²SCAN single point, 2 runs (20 atoms, spin-polarised, light settings): 21 s (90 k-points) and 37 s (96 k-points) on 16 vCPUs (Intel Xeon).", "r²SCAN relaxation (10 atoms, 216 k-points, 7 steps): 41 s on 4 vCPUs (Intel Xeon).", "r²SCAN single point with band energies (10 atoms, 252 k-points, bands at 138 k-points): 13 s on 16 vCPUs (Intel Xeon).", "r²SCAN single point with density of states (10 atoms, 108 k-points, 864-point k-mesh for the density of states): 20 s on 4 vCPUs (Intel Xeon).", "r²SCAN+SOC single point with density of states (10 atoms, 108 k-points, 864-point k-mesh for the density of states): 26 s on 16 vCPUs (Intel Xeon).", "Together these used 47 vCPU-minutes."]}}